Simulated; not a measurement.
{"formula": "Ca3PbSe4", "space_group": "Cmmm", "property": "spin–orbit splittings at the band edges", "method": {"name": "r²SCAN with spin–orbit coupling", "program": "dft", "known_error": "In our tests on 11 semiconductors with no atom heavier than tellurium, r²SCAN's split-off energies were typically 5% under the measured ones (in Carrier and Wei, arXiv:cond-mat/0403409), while its gaps are usually too narrow, and its spin splittings have had only one test against measurement (Sakano et al., arXiv:1205.3005)."}, "notes": ["The bands, and so the gap, were made self-consistent with spin–orbit coupling, with no atom moved.", "The crystal has an inversion, which with time reversal keeps every level twofold, so no band's spins are split.", "Coordinates of k are in the reciprocal axes of the conventional cell.", "The remaining notes are on the crystal's structure and ground state.", "The gap in r²SCAN+rVV10 is typically 20 to 30% too narrow, by our tests.", "With spin–orbit coupling a gap in r²SCAN+rVV10 is usually too narrow, so it needn't be nearer the real one than the gap without."], "values": {"r²SCAN_gap_without_the_coupling_eV": 2.52, "r²SCAN_gap_with_the_coupling_eV": 2.31, "valence_top_at": "zone-boundary point k = (0.5, 0.5, 0)", "conduction_bottom_at": "zone-boundary point k = (0.5, 0.5, 0)", "valence_spin_splitting_meV": 0, "valence_spin_splitting_coefficient_α_eV_Å": 0, "conduction_spin_splitting_meV": 0, "conduction_spin_splitting_coefficient_α_eV_Å": 0}, "structure": {"cell": {"a": 8.476, "b": 11.966, "c": 4.22}, "sites": [["Ca", "2a", 0, 0, 0], ["Ca", "4f", 0.25, 0.25, 0.5], ["Pb", "2b", 0.5, 0, 0], ["Se", "4h", 0.2408, 0, 0.5], ["Se", "4i", 0, 0.2458, 0]], "relaxed_in": "r²SCAN+rVV10", "starting_structure": "a calculated one from the Alexandria database"}, "ground_state": {"method": "r²SCAN+rVV10", "program": "dft", "energy_above_hull_meV_per_atom": 19, "magnetic_order": "none"}, "notes_on_the_results": {"notes": ["Without the coupling, neither edge is a threefold level that lies clear of the other bands, so no split-off energy is given."]}, "run_times": {"this_property": ["r²SCAN single point, 2 runs (8 atoms): 8 s (54 k-points) and 17 s (225 k-points) on 4 vCPUs (Intel Xeon).", "r²SCAN single point with band energies, 3 runs (8 atoms, 54 k-points): from 9 s (bands at 11 k-points) to 24 s (bands at 76 k-points) on 4 vCPUs (Intel Xeon), summing to 47 s.", "r²SCAN+SOC single point with band energies (8 atoms, 54 k-points, with a search for the band edges over many further k-points): 12 s on 16 vCPUs (Intel Xeon).", "Together these used 8.0 vCPU-minutes."]}}